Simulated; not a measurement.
{"formula": "BaLaCuTiO6", "space_group": "Pmma", "property": "magnetic ground state among collinear orders", "method": {"name": "r²SCAN", "program": "dft", "known_error": "On insulators without a U in our tests, it told rightly whether a magnet has a net moment or is an antiferromagnet in 124 of 135, missed measured ordered moments by 0.4 μB on average, and gave an order to 9 of 22 that really have none. Its competing phases and elements may have used any of our builds. Put on one zero, their energies agreed within 0.13 meV per atom in nine of ten, but about one magnetic run in fifty ended in another state."}, "notes": ["The moments are spins alone, and a site's is that within a sphere whose radius is about 0.4 of its atom's shortest bond.", "A label such as Cu1 counts that element's sites, in the structure's order."], "caution": "Some of these results are doubtful; see the notes after them.", "structure": {"cell": {"a": 5.573, "b": 3.926, "c": 22.075}, "sites": [["Ba", "2e", 0.25, 0, 0.0643], ["Ba", "2e", 0.25, 0, 0.805], ["La", "2e", 0.25, 0, 0.3197], ["La", "2e", 0.25, 0, 0.5612], ["Cu", "2f", 0.25, 0.5, 0.4395], ["Cu", "2f", 0.25, 0.5, 0.6822], ["Ti", "2f", 0.25, 0.5, 0.1934], ["Ti", "2f", 0.25, 0.5, 0.9353], ["O", "2b", 0, 0.5, 0], ["O", "2d", 0, 0.5, 0.5], ["O", "2e", 0.25, 0, 0.1958], ["O", "2e", 0.25, 0, 0.4386], ["O", "2e", 0.25, 0, 0.6765], ["O", "2e", 0.25, 0, 0.9353], ["O", "4j", -0.0002, 0.5, 0.6211], ["O", "4j", 0.0006, 0.5, 0.871], ["O", "4j", 0.0147, 0.5, 0.2579]], "relaxed_in": "r²SCAN", "starting_structure": "a calculated one from the Materials Project"}, "values": {"magnetic_order": "antiferromagnetic", "kind_of_order_is_decided_in_this_method": true, "net_moment_μB_per_formula_unit": 0.0, "site_moments_μB": {"Cu1": [0.65, -0.65], "Cu2": [0.78, -0.78], "O7": [0.03, -0.03], "O9": [0.08, -0.08]}, "list_of_orders": [{"order": "the ground state's order (spins opposed in all of the Cu1–Cu1 pairs at 3.86 Å, all of the Cu1–Cu2 pairs at 3.87 Å, all of the Cu1–Cu1 pairs at 3.93 Å and none of the Cu2–Cu2 pairs at 14.30 Å)", "energy_meV_per_magnetic_atom": -87}, {"order": "spins opposed in all of the Cu1–Cu1 pairs at 3.86 Å, all of the Cu1–Cu2 pairs at 3.87 Å, all of the Cu1–Cu1 pairs at 3.93 Å and all of the Cu2–Cu2 pairs at 14.30 Å", "energy_meV_per_magnetic_atom": -87}, {"order": "spins opposed in none of the Cu1–Cu1 pairs at 3.86 Å, all of the Cu1–Cu2 pairs at 3.87 Å, all of the Cu1–Cu1 pairs at 3.93 Å and all of the Cu2–Cu2 pairs at 14.30 Å", "energy_meV_per_magnetic_atom": -36}, {"order": "parallel spins (0.6 μB on only half of the Cu)", "energy_meV_per_magnetic_atom": 0}]}, "ground_state": {"method": "r²SCAN", "program": "dft", "energy_above_hull_meV_per_atom": 25}, "notes_on_the_results": {"notes": ["By their coarse meshes of k-points, the list's energies can be several meV off.", "Spins are opposed in all of the Cu1–Cu1 pairs at 3.86 Å and in all of the Cu1–Cu2 pairs at 3.87 Å. The pairs that O bridges at over 140° are Cu–O–Cu at 3.87 Å (180°) and 3.93 Å (173 to 179°), all opposed.", "This is the lowest state found from 21 collinear starts. The list's distances and energies, per Cu, are from rougher runs with fewer k-points, on the structure relaxed from parallel spins. With the two compared states relaxed and with the full k-points, this state lies 88 meV per Cu below parallel spins. The list leaves out further states, from −34 up. In the list, the states at −36 and 0 are metals.", "Without a U, the gap in r²SCAN of a compound with moments on an open d shell can be several times too narrow."]}}